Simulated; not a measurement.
{"material": "amorphous SiO₂/largely crystalline HfO₂ with an oxide layer of 50% Nb and 50% Sc", "family": "dipole layers between amorphous silica and largely crystalline hafnia", "design": {"dopant": "Sc", "codopant": "Nb", "share": 50}, "added_cations_1e14_per_cm2": {"Nb": 3.63, "Sc": 3.63}, "method": "Learned potentials made this structure. NEP89 quenched the two films, and PET-MAD relaxed them, and then, with every mass set to 25 u, melted the middle of the stack at 5000 K, held it at 3200 K for 4.5 ps, cooled it to 1400 K in 9 ps and then to 100 K, and relaxed it. r²SCAN at 500 eV (PAW, Γ point, dipole correction) then relaxed it for up to 12 steps, towards 0.12 eV/Å. Atoms tagged 0 stayed where the potentials put them, and those tagged 2 moved as one body. The undoped stacks' and crystalline oxides' values were calculated beforehand in the DFT code, with the same PAW files. A threshold shift is the vacuum step of a blank, which is the same stack with a layer of HfO₂, less this stack's.", "check_against_measurements": "This method missed its check: for six elements, differences between mean shifts were 0.32 V off, where 0.25 was allowed and predicting no change gives 0.44. That supports a large change's direction, and not its size. The other quantities are unchecked. No measured shift was compared for Nb. Measured with Sc alone, in other stacks: −0.05 V for a whole film of its oxide, with fixed charge taken out (Adachi et al., ECS Transactions 11(4), 157, 2007).", "limits": "There is no silicon channel, gate metal or fixed charge, and the layer was put at the interface by hand. The potentials have no explicit long-range electrostatics. PET-MAD's energies favour large dipoles more than r²SCAN's do, so it probably exaggerates differences between layers. The slab's free faces can set its gap. The melt's height is fixed by an assumed volume for each oxide, which the added thickness mostly repeats.", "note": "This is one small glass. Its step scatters from glass to glass by 0.6 to 1.2 V, depending on the layer, so only the mean of many is a prediction. A state's shares are as the DFT code divides it among the atoms, and another division would give other shares.", "zero_of_the_shifts": "The blank only adds HfO₂ to HfO₂, which should shift nothing, yet its vacuum step lies 0.26 ± 0.05 V from that of the stack with no layer, for an unknown cause. So the zero of these shifts is unsure by about that much, and those from the blank were mostly more negative than the measured ones. This layer's mean shift is negative from the blank and positive from the stack with no layer, so the calculation doesn't show which way it moves a threshold.", "threshold_shift_of_all_cells_V": {"mean": -0.1, "standard_error": 0.065, "cells": 128, "mean_from_the_stack_with_no_layer": 0.164}, "r2SCAN": {"vacuum_step_hafnia_less_silica_eV": -1.935, "slab_gap_eV": 2.978, "highest_filled_state_shares": {"O": 0.95, "Si": 0.03, "Hf": 0.0, "Sc": 0.02, "Nb": 0.0}, "lowest_empty_state_shares": {"O": 0.32, "Si": 0.0, "Hf": 0.07, "Sc": 0.0, "Nb": 0.61}, "threshold_shift_V": 0.553, "largest_force_left_eV_per_angstrom": 0.338, "dopants": {"Nb": {"effective_coordination_number": 4.35, "oxygen_bond_angstrom": 1.901, "share_of_its_oxygens_on_Si": 0.17, "share_of_its_oxygens_on_Hf": 0.67}, "Sc": {"effective_coordination_number": 4.8, "oxygen_bond_angstrom": 2.084, "share_of_its_oxygens_on_Si": 0.31, "share_of_its_oxygens_on_Hf": 0.5}}, "Si_O_Si_bridges": 41, "oxygens_on_one_Si": 15, "O_O_bonds": 0}, "structure_from_the_learned_potentials": {"cell_angstrom": [10.5, 10.5, 29.0], "elements": "O O O O O O O O Si O Si O O O Si O Si O O Si O Si O O Si Si Si O O O Si O O O Si O Si O O O Si O O O O O O O O Si Si Si Si O Si O O O O Si O O Si O Si O Si O O O Si Si Hf O O Hf Hf O O O O Hf O O O O O Hf O Hf O O O O Hf O O Hf O Hf O Hf O O O O O O Hf O O O O Hf Hf Hf O Hf O O Hf O O O Hf O Hf O O O Hf Hf O O Hf O Hf O O O Hf O Hf O O Sc O O O Nb O O O Nb O O Sc O O O O Sc O O Nb Nb Sc O", "tags": "001010101101101100101000000111100101010101101000101000101111001110101011212122221212212111121121211212122211222212112122112122122122112111121211111111111111111111111111", "positions_angstrom": [[5.346, 7.885, 5.387], [6.791, 5.822, 5.787], [6.935, 0.067, 10.464], [0.037, 2.566, 6.603], [5.459, 6.341, 11.243], [3.437, 4.273, 8.022], [7.811, 5.192, 11.942], [1.665, 0.792, 5.634], [4.316, 10.43, 12.644], [4.777, 1.436, 12.217], [1.586, 2.216, 6.397], [7.106, 5.023, 9.519], [2.79, 7.394, 16.442], [2.336, 8.826, 7.133], [8.118, 0.378, 9.353], [1.591, 3.459, 9.667], [7.77, 0.373, 6.235], [4.191, 5.452, 5.763], [9.042, 3.898, 14.628], [1.474, 7.513, 7.609], [9.224, 0.555, 19.709], [8.383, 5.905, 6.057], [7.542, 0.557, 7.831], [5.347, 9.317, 7.583], [9.937, 8.491, 5.847], [5.214, 8.133, 8.698], [2.143, 9.734, 5.772], [1.096, 5.527, 11.326], [4.437, 7.239, 13.332], [4.121, 8.105, 9.85], [9.523, 1.779, 11.5], [5.153, 6.782, 7.782], [8.458, 3.424, 7.922], [3.421, 3.832, 12.243], [2.932, 2.97, 8.836], [5.078, 9.191, 11.842], [5.375, 6.476, 6.185], [7.898, 8.398, 12.101], [8.534, 5.994, 7.682], [9.38, 4.83, 17.066], [9.028, 3.075, 6.424], [7.538, 9.047, 14.754], [9.837, 4.875, 9.666], [8.937, 9.77, 5.936], [5.866, 3.67, 11.345], [9.098, 7.178, 5.31], [3.725, 9.862, 5.331], [1.899, 6.135, 6.83], [8.845, 9.428, 9.694], [8.52, 4.809, 8.792], [7.504, 8.999, 10.61], [2.922, 4.879, 6.591], [5.168, 9.394, 5.954], [10.449, 7.977, 7.301], [8.466, 8.188, 13.65], [0.84, 8.941, 5.068], [6.627, 8.085, 9.595], [9.065, 1.577, 9.943], [10.411, 0.624, 12.117], [0.507, 4.222, 10.555], [6.382, 10.398, 5.521], [2.355, 1.893, 7.783], [4.482, 7.681, 11.512], [3.991, 2.484, 9.931], [5.184, 0.584, 19.261], [8.192, 1.866, 5.727], [4.44, 2.84, 11.487], [2.261, 3.598, 5.799], [1.558, 7.149, 9.185], [8.988, 4.465, 5.572], [1.495, 7.041, 10.782], [6.467, 5.139, 10.974], [3.898, 2.433, 23.507], [7.603, 9.246, 17.857], [2.609, 4.186, 23.877], [5.447, 3.997, 18.381], [1.232, 4.185, 22.407], [0.11, 9.435, 22.111], [7.89, 5.928, 21.917], [7.884, 9.43, 21.916], [7.881, 1.201, 15.998], [3.894, 9.433, 23.508], [7.118, 2.675, 18.24], [5.363, 5.934, 22.11], [5.048, 7.683, 23.928], [2.745, 10.27, 12.254], [2.636, 9.433, 21.925], [8.274, 2.629, 19.769], [10.117, 10.19, 16.771], [2.932, 2.451, 19.872], [1.399, 0.656, 20.261], [7.854, 7.682, 23.869], [1.956, 9.171, 14.624], [4.014, 5.304, 14.944], [1.231, 7.686, 22.409], [1.628, 7.667, 20.337], [2.603, 0.683, 23.879], [8.162, 9.336, 19.855], [4.783, 5.955, 18.525], [3.9, 5.933, 23.505], [1.462, 5.811, 14.441], [6.483, 4.184, 22.402], [9.664, 2.46, 18.146], [10.295, 7.686, 23.932], [5.05, 4.184, 23.93], [2.606, 7.686, 23.881], [1.672, 2.352, 18.265], [6.82, 4.252, 20.216], [9.143, 9.433, 23.5], [2.64, 5.937, 21.924], [0.112, 2.435, 22.111], [5.359, 9.435, 22.112], [4.704, 2.029, 18.645], [9.145, 2.434, 23.501], [0.97, 9.602, 12.787], [1.19, 8.636, 16.342], [5.046, 0.684, 23.932], [5.66, 7.743, 18.262], [7.853, 0.686, 23.865], [10.293, 0.684, 23.929], [10.106, 5.645, 15.306], [9.27, 7.644, 19.867], [7.856, 4.186, 23.878], [3.741, 4.059, 17.177], [6.476, 0.685, 22.4], [7.887, 2.442, 21.917], [2.706, 9.296, 19.841], [0.115, 5.936, 22.116], [10.297, 4.182, 23.931], [6.61, 0.598, 20.13], [1.23, 0.685, 22.407], [9.144, 5.932, 23.503], [4.055, 7.859, 19.678], [4.011, 4.132, 20.007], [6.479, 7.685, 22.399], [6.72, 7.813, 20.239], [3.08, 6.014, 19.827], [1.872, 5.716, 18.266], [3.921, 0.516, 20.305], [2.638, 2.431, 21.925], [0.475, 4.144, 18.326], [5.36, 2.435, 22.112], [0.394, 0.793, 18.494], [1.445, 4.044, 20.248], [1.127, 4.278, 16.321], [4.09, 8.399, 14.914], [6.353, 4.024, 14.044], [9.876, 8.924, 13.943], [8.492, 6.639, 14.22], [8.287, 9.984, 16.213], [2.917, 7.045, 11.592], [10.297, 3.228, 11.624], [8.187, 2.043, 12.43], [8.2, 6.086, 19.835], [7.346, 6.382, 18.293], [9.327, 4.498, 19.719], [8.153, 3.299, 16.587], [1.734, 9.698, 18.075], [4.584, 10.13, 14.212], [5.039, 9.79, 18.324], [10.308, 7.299, 16.367], [5.946, 5.74, 15.207], [0.621, 8.176, 11.475], [6.482, 4.492, 16.622], [2.7, 5.343, 16.36], [7.868, 3.759, 13.156], [3.009, 5.549, 13.137], [5.531, 7.513, 16.231]]}, "structure_after_r2SCAN": {"cell_angstrom": [10.5, 10.5, 29.0], "elements": "O O O O O O O O Si O Si O O O Si O Si O O Si O Si O O Si Si Si O O O Si O O O Si O Si O O O Si O O O O O O O O Si Si Si Si O Si O O O O Si O O Si O Si O Si O O O Si Si Hf O O Hf Hf O O O O Hf O O O O O Hf O Hf O O O O Hf O O Hf O Hf O Hf O O O O O O Hf O O O O Hf Hf Hf O Hf O O Hf O O O Hf O Hf O O O Hf Hf O O Hf O Hf O O O Hf O Hf O O Sc O O O Nb O O O Nb O O Sc O O O O Sc O O Nb Nb Sc O", "tags": "001010101101101100101000000111100101010101101000101000101111001110101011212122221212212111121121211212122211222212112122112122122122112111121211111111111111111111111111", "positions_angstrom": [[5.346, 7.885, 5.387], [6.791, 5.822, 5.787], [6.948, 0.033, 10.414], [0.037, 2.566, 6.603], [5.333, 6.303, 11.162], [3.437, 4.273, 8.022], [7.678, 5.223, 11.952], [1.665, 0.792, 5.634], [4.185, 10.418, 12.596], [4.689, 1.425, 12.209], [1.586, 2.216, 6.397], [7.08, 4.966, 9.503], [2.261, 7.566, 16.306], [2.336, 8.826, 7.133], [8.14, 0.364, 9.32], [1.58, 3.46, 9.646], [7.77, 0.373, 6.235], [4.191, 5.452, 5.763], [8.848, 3.851, 14.33], [1.474, 7.513, 7.609], [8.463, 0.617, 19.445], [8.383, 5.905, 6.057], [7.542, 0.557, 7.831], [5.347, 9.317, 7.583], [9.937, 8.491, 5.847], [5.214, 8.133, 8.698], [2.143, 9.734, 5.772], [1.098, 5.5, 11.317], [4.368, 7.175, 13.296], [4.101, 8.119, 9.833], [9.459, 1.778, 11.463], [5.153, 6.782, 7.782], [8.458, 3.424, 7.922], [3.349, 3.832, 12.218], [2.932, 2.97, 8.836], [4.989, 9.176, 11.858], [5.375, 6.476, 6.185], [7.874, 8.368, 11.986], [8.534, 5.994, 7.682], [8.668, 4.878, 16.747], [9.028, 3.075, 6.424], [7.335, 9.211, 14.467], [9.813, 4.89, 9.698], [8.937, 9.77, 5.936], [5.828, 3.668, 11.413], [9.098, 7.178, 5.31], [3.725, 9.862, 5.331], [1.899, 6.135, 6.83], [8.854, 9.397, 9.602], [8.52, 4.809, 8.792], [7.524, 8.974, 10.517], [2.922, 4.879, 6.591], [5.168, 9.394, 5.954], [10.449, 7.977, 7.301], [8.29, 8.199, 13.563], [0.84, 8.941, 5.068], [6.624, 8.035, 9.566], [9.105, 1.546, 9.887], [10.261, 0.602, 12.154], [0.493, 4.193, 10.542], [6.382, 10.398, 5.521], [2.355, 1.893, 7.783], [4.409, 7.671, 11.492], [3.994, 2.5, 9.931], [4.418, 0.678, 19.012], [8.192, 1.866, 5.727], [4.375, 2.837, 11.495], [2.261, 3.598, 5.799], [1.569, 7.108, 9.165], [8.988, 4.465, 5.572], [1.418, 7.032, 10.745], [6.393, 5.148, 10.928], [3.09, 2.525, 23.243], [6.846, 9.361, 17.655], [1.802, 4.278, 23.613], [4.692, 4.123, 18.117], [0.425, 4.277, 22.143], [-0.697, 9.528, 21.846], [7.083, 6.02, 21.652], [7.077, 9.522, 21.652], [7.148, 1.371, 15.744], [3.087, 9.525, 23.244], [6.376, 2.811, 17.93], [4.556, 6.026, 21.845], [4.241, 7.775, 23.664], [2.632, 10.238, 12.12], [1.829, 9.526, 21.66], [7.501, 2.696, 19.467], [9.38, 10.285, 16.492], [2.189, 2.569, 19.615], [0.62, 0.728, 20.006], [7.047, 7.774, 23.604], [1.709, 9.302, 14.477], [3.596, 5.458, 14.904], [0.424, 7.778, 22.145], [0.843, 7.774, 20.071], [1.796, 0.776, 23.614], [7.422, 9.404, 19.616], [3.897, 6.083, 18.116], [3.093, 6.025, 23.241], [1.134, 5.849, 14.324], [5.676, 4.277, 22.138], [8.939, 2.535, 17.945], [9.488, 7.778, 23.668], [4.243, 4.276, 23.665], [1.799, 7.778, 23.616], [0.945, 2.419, 18.017], [6.047, 4.357, 19.961], [8.336, 9.525, 23.236], [1.833, 6.029, 21.659], [-0.695, 2.528, 21.847], [4.552, 9.528, 21.848], [3.981, 2.143, 18.442], [8.338, 2.527, 23.236], [0.849, 9.575, 12.654], [0.587, 8.729, 16.028], [4.239, 0.777, 23.667], [4.899, 7.847, 18.066], [7.046, 0.778, 23.601], [9.486, 0.776, 23.665], [9.665, 5.654, 15.122], [8.5, 7.714, 19.666], [7.049, 4.279, 23.614], [3.016, 4.008, 16.932], [5.669, 0.777, 22.135], [7.079, 2.534, 21.652], [1.931, 9.39, 19.573], [-0.692, 6.028, 21.852], [9.49, 4.275, 23.667], [5.838, 0.704, 19.876], [0.422, 0.777, 22.143], [8.337, 6.024, 23.238], [3.298, 7.958, 19.48], [3.251, 4.272, 19.758], [5.672, 7.777, 22.135], [5.926, 7.923, 19.99], [2.304, 6.136, 19.586], [1.146, 5.798, 18.044], [3.146, 0.604, 20.046], [1.831, 2.523, 21.661], [-0.258, 4.207, 18.049], [4.553, 2.528, 21.847], [-0.35, 0.883, 18.241], [0.668, 4.118, 19.994], [0.527, 4.384, 16.148], [3.647, 8.463, 14.811], [6.212, 3.914, 14.209], [9.804, 8.707, 13.894], [8.044, 6.699, 14.162], [7.553, 10.169, 16.048], [2.807, 7.134, 11.598], [10.299, 3.177, 11.589], [8.063, 2.006, 12.278], [7.446, 6.139, 19.606], [6.576, 6.477, 18.092], [8.558, 4.574, 19.447], [7.282, 3.489, 16.205], [0.99, 9.789, 17.791], [4.361, 10.15, 14.176], [4.273, 9.889, 18.061], [9.923, 7.241, 16.26], [5.52, 5.991, 14.941], [0.463, 8.131, 11.363], [5.741, 4.75, 16.478], [2.148, 5.48, 16.22], [7.572, 3.673, 13.024], [2.762, 5.542, 13.065], [5.082, 7.678, 16.036]]}, "run_times": ["melt and quench of 2 cells with the learned potential PET-MAD, 64 runs (168 atoms): 2,104 to 5,550 s each on 4 vCPUs (AMD EPYC, Intel Xeon).", "r²SCAN relaxation, 128 runs (168 atoms): 101 to 1,248 s each on 16 vCPUs (AMD EPYC, Intel Xeon).", "HSE06 single point, 4 runs (168 atoms): 422 to 907 s each on 16 vCPUs (AMD EPYC, Intel Xeon)."]}